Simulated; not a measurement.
{"formula": "Ba4Ru3PoO12", "space_group": "C2/m", "property": "orbital make-up of the electronic states", "method": {"name": "r²SCAN, with Löwdin's projections of the states", "program": "our DFT code", "known_error": "In our tests on 61 crystals, our DFT code and VASP agreed within 0.05 eV on a centre and 1 point on a share nine times in ten, but another choice of orbitals often changes a share by 10 to 60% of itself, and typically moves a centre by 0.1 eV, or by 0.3 for an early metal's d and 0.7 for a metal's p."}, "notes": ["Our DFT code projects the states on free atoms' orbitals, made orthogonal by Löwdin's method, and our own script averages over energy, so counts and shares are approximate.", "A shell's centre is the mean energy of the middle 80% of its filled states, over all its element's atoms, and its marks are the means around their 10% and 90% points. Its count includes its share of the bonds, so a formally empty shell has one too.", "What a shell has below the lowest energy that is counted, as in the 2s bands of N, O and F, is left out, so its count can be short.", "Energies are from the valence-band top, and states are counted down to −12 eV, or −17 for Ba 5p. A shell may have gaps between its marks, so its centre is a mean and needn't be a level. Weight in a distant band can pull a mark far out, and the centre too.", "The shares of the highest filled and the lowest empty state are means over any states that are degenerate with them. Those within 0.3 eV can differ, since a flatter band nearby can outweigh that state.", "The rest of the states lies in shells that aren't named, such as most elements' outer s, or in no orbital, as between the atoms. Most metals' empty p shells aren't projected on, so their neighbours' counts and shares take in part of that weight.", "The empty d shell of Ba is projected on for the shares, and not for the counts.", "The d shell of Ba is wide enough to take in part of the neighbours' states, so its weight in the filled states can be too high.", "These states are calculated without spin–orbit coupling, which would split Ba 5p and Po 6p.", "The remaining notes are on the crystal's structure and ground state.", "Nearly all the compounds of Po from which the hull is built are copies of like elements' compounds, so a missing competing phase is likelier than usual.", "Without spin–orbit coupling, the gap in r²SCAN of a compound of Pb, Bi or Po can be far wider than the real one, as it is in PbTe and Bi₂Te₃.", "The magnetic orders were compared without spin–orbit coupling, which is strong on Ru, and can change which is lowest.", "r²SCAN can choose the wrong magnetic order, or give one to a crystal that really has none."], "caution": "The crystal's structure or ground state is in some doubt; see the notes after the results.", "structure": {"cell": {"a": 10.211, "b": 5.873, "c": 10.258, "beta": 107.35}, "sites": [["Ba", "4i", 0.2096, 0, 0.647], ["Ba", "4i", 0.3717, 0, 0.1052], ["Ru", "2a", 0, 0, 0], ["Ru", "4i", 0.0975, 0, 0.2574], ["Po", "2d", 0, 0.5, 0.5], ["O", "4i", 0.0994, 0, 0.8553], ["O", "4i", 0.2995, 0, 0.3443], ["O", "8j", 0.0715, 0.2368, 0.3852], ["O", "8j", 0.1225, 0.233, 0.1247]], "relaxed_in": "r²SCAN", "starting_structure": "a guess, made by putting other elements into another crystal's structure, with its cell estimated from like compounds, by learned potentials and a fit to DFT's volumes"}, "values": {"filled_shells": {"Ba 5p": {"electrons_per_atom": 5.9, "centre_eV": -12.37, "lower_mark_eV": -12.7, "upper_mark_eV": -11.5}, "Ru 4d": {"electrons_per_atom": 5.9, "centre_eV": -3.66, "lower_mark_eV": -6.6, "upper_mark_eV": -0.2}, "Po 6p": {"electrons_per_atom": 1.5, "centre_eV": -6.36, "lower_mark_eV": -7.1, "upper_mark_eV": -3.3}, "O 2p": {"electrons_per_atom": 5.0, "centre_eV": -3.79, "lower_mark_eV": -6.2, "upper_mark_eV": -1.8}}, "shares_within_0.3_eV_of_the_valence_band_top_percent": {"Ru 4d": 69, "O 2p": 27, "Ba 5d": 2, "the rest": 2}, "shares_within_0.3_eV_of_the_conduction_band_bottom_percent": {"Ru 4d": 62, "O 2p": 31, "Ba 5d": 3, "Po 6p": 1, "the rest": 3}, "shares_of_the_highest_filled_state_percent": {"Ru 4d": 64, "O 2p": 32, "Ba 5d": 1, "the rest": 2}, "shares_of_the_lowest_empty_state_percent": {"Ru 4d": 62, "O 2p": 28, "Ba 5d": 4, "Po 6p": 1, "the rest": 4}}, "ground_state": {"method": "r²SCAN", "program": "our DFT code", "energy_above_hull_meV_per_atom": 13, "magnetic_order": "antiferromagnetic"}, "notes_on_the_results": {"notes": ["The highest energy at which Ba 5p holds most of the states is −12.06 eV, and the next band begins 4.75 eV above that.", "The remaining notes are on the crystal's structure and ground state.", "The crystal's relaxation began in space group R-3m with 20 atoms in the primitive cell, and didn't keep that symmetry.", "The ground state's band edges weren't searched for again with spin–orbit coupling, so its gap with that may be too wide."]}, "run_times": {"this_property": ["Our DFT code, r²SCAN single point with density of states, 2 runs (40 atoms, 45 k-points, 360-point k-mesh for the density of states, spin-polarised): 11 to 12 min each on 16 vCPUs (Intel Xeon).", "Of these, the runs added for the analysis of the shells (methods run: r²SCAN) used 3.2 vCPU-hours.", "Of these, the runs added for the analysis of the band edges (methods run: r²SCAN) used 2.9 vCPU-hours.", "A calculation may also rest on runs that weren't added for it."]}}